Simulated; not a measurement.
{"formula": "Ni2Pt3O8", "space_group": "C2/m", "property": "electronic permittivity and Born charges", "method": {"name": "HSE06 perturbation theory, with the ions held, on the structure from r²SCAN+U (U = 2.4 eV on Ni), in its magnetic order", "program": "dft", "known_error": "In our tests of HSE06 on 15 magnetic insulators, beside four in which it gave no value or didn't finish, the electronic permittivity was typically 6% from the measured one, and no crystal's mean error was much over 10%, except in two compounds of Eu, whose values were 20 and 51% too high."}, "notes": ["The indices and the reflectance, at normal incidence, hold well below the gap and above the vibrations, and the polarisability is by Clausius and Mossotti's relation. A single permittivity is a mean over directions, and the single index and the reflectance follow from the mean electronic permittivity. The principal indices are listed lowest first, and the birefringence is their spread.", "Tensors have x along a and y in the plane of a and b, and a Born tensor is that of the atom at its site's listed position, with a row for each direction of the field. An element's sites are numbered in the structure's order.", "The structure's stability wasn't tested in HSE06.", "The values leave out spin–orbit coupling.", "The remaining notes are on the crystal's structure and ground state.", "In our tests on oxides of divalent Mn or Ni, the gap in r²SCAN with a U was mostly too narrow, by up to 1.8 eV.", "r²SCAN+U can choose the wrong magnetic order, or give one to a crystal that really has none."], "structure": {"cell": {"a": 9.309, "b": 6.033, "c": 5.273, "beta": 97.77}, "sites": [["Ni", "4i", 0.2978, 0, 0.9421], ["Pt", "2a", 0, 0, 0], ["Pt", "4h", 0, 0.2523, 0.5], ["O", "4i", 0.1078, 0, 0.355], ["O", "4i", 0.3894, 0, 0.6299], ["O", "8j", 0.1238, 0.2312, 0.8494]], "relaxed_in": "r²SCAN+U (U = 2.4 eV on Ni)", "starting_structure": "a calculated one from the Alexandria database"}, "values": {"electronic_permittivity": 5.99, "refractive_index": 2.45, "principal_refractive_indices": [2.171, 2.564, 2.587], "birefringence": 0.416, "reflectance_below_the_gap": 0.176, "electronic_polarisability_Å3_per_formula_unit": 21.9, "electronic_permittivity_tensor": [[4.73, 0, -0.16], [0, 6.57, 0], [-0.16, 0, 6.68]], "born_charges_e": [{"site": "Ni", "mean": 2.32, "tensor": [[2.85, 0, 0.28], [0, 2.19, 0], [0.2, 0, 1.93]]}, {"site": "Pt1", "mean": 2.94, "tensor": [[1.9, 0, -1.28], [0, 2.67, 0], [-1.11, 0, 4.25]]}, {"site": "Pt2", "mean": 3.25, "tensor": [[1.46, 0, 0.3], [0, 4.41, 0], [0.15, 0, 3.9]]}, {"site": "O1", "mean": -1.85, "tensor": [[-0.82, 0, 0.38], [0, -2.43, 0], [0.28, 0, -2.29]]}, {"site": "O2", "mean": -1.58, "tensor": [[-1.21, 0, 0.54], [0, -2.32, 0], [0.72, 0, -1.22]]}, {"site": "O3", "mean": -1.81, "tensor": [[-1.61, -0.41, -0.43], [-0.53, -1.59, 0.25], [-0.4, 0.45, -2.22]]}]}, "ground_state": {"method": "r²SCAN+U", "program": "dft", "energy_above_hull_meV_per_atom": 52, "magnetic_order": "antiferromagnetic"}, "run_times": {"this_property": ["HSE06 single point (13 atoms, 30 k-points, spin-polarised): 42 s on 16 vCPUs (Intel Xeon).", "HSE06 DFPT permittivity and Born charges with their ground state (13 atoms, 30 k-points, further k-points of its own for the field's response, spin-polarised): 5.5 min on 16 vCPUs (Intel Xeon).", "Together these used 99 vCPU-minutes."]}}